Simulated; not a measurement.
{"formula": "Sr2MgMoO6", "space_group": "Fm-3m", "property": "relaxed structure and formation energy", "method": {"name": "r²SCAN", "program": "dft", "known_error": "On oxides and halides in our tests, it missed measured formation enthalpies by 0.07 eV per atom and volumes by 1% on average. Its competing phases and elements may have used any of our builds. Put on one zero, their energies agreed within 0.13 meV per atom in nine of ten, but about one magnetic run in fifty ended in another state."}, "notes": ["A learned potential took the relaxation's first steps, and DFT finished it. No distortion of lower symmetry was looked for, except any that an order of spins or orbitals brings, so the crystal may be unstable against one.", "The hull is built from a list of measured and predicted phases of these elements, in the same method. Most of those were relaxed by a learned potential and then loosely by DFT, which in a few left the potential's cell as it was.", "In our tests the cohesive energies of 22 transition metals missed by 0.4 eV per atom on average, and a compound carries its elements' errors in proportion.", "The formation energy is relative to fcc Sr (ferromagnetic in r²SCAN, unlike the real metal; the moments lower that metal by about 8 meV per Sr atom), hcp Mg, bcc Mo and O₂ molecules.", "The relaxed crystal is itself among the listed phases, one from the Materials Project.", "The gap in r²SCAN is typically 20 to 30% too narrow, by our tests."], "structure": {"cell": {"a": 7.897}, "sites": [["Sr", "8c", 0.25, 0.25, 0.25], ["Mg", "4a", 0, 0, 0], ["Mo", "4b", 0.5, 0.5, 0.5], ["O", "24e", 0.2582, 0, 0]], "relaxed_in": "r²SCAN", "before_relaxation": {"source": "a calculated one from the Materials Project", "space_group": "Fm-3m", "cell": {"a": 8.003}, "sites": [["Sr", "8c", 0.25, 0.25, 0.25], ["Mg", "4a", 0, 0, 0], ["Mo", "4b", 0.5, 0.5, 0.5], ["O", "24e", 0.2573, 0, 0]]}}, "values": {"formation_energy_eV_per_atom": -2.892, "energy_above_hull_meV_per_atom": 5, "cohesive_energy_eV_per_atom": 5.69, "band_gap_eV": 2.42, "gap_is_direct": false, "least_direct_gap_eV": 2.5, "density_g_per_cm3": 5.28, "volume_Å3_per_atom": 12.31, "magnetic_order": "none", "dimensions_of_bonding": 3, "is_polar": false, "nearest_neighbours_Å": {"Mo–O": 1.91, "Mg–O": 2.04, "Sr–O": 2.79}, "neighbours": {"Sr": "12 O at 2.79 Å [SrO₁₂ cuboctahedron]", "Mg": "6 O at 2.04 Å [MgO₆ octahedron]", "Mo": "6 O at 1.91 Å [MoO₆ octahedron]", "O": "1 Mo at 1.91 Å, 1 Mg at 2.04 Å and 4 Sr at 2.79 Å"}, "shortest_distances_of_other_pairs_Å": {"Sr–Mg": 3.42, "Sr–Mo": 3.42, "Sr–Sr": 3.95, "Mg–Mo": 3.95}, "lowest_mixture_of_other_formulas": [{"formula": "Sr3MoO6", "space_group": "P1", "share_of_atoms": 0.5, "formation_energy_eV_per_atom": -2.873, "structure_is_by_analogy": true}, {"formula": "SrMoO4", "space_group": "I4_1/a", "share_of_atoms": 0.3, "formation_energy_eV_per_atom": -2.772, "structure_is_from": "the Materials Project"}, {"formula": "MgO", "space_group": "Fm-3m", "share_of_atoms": 0.2, "formation_energy_eV_per_atom": -2.973, "structure_is_from": "the Materials Project"}], "energy_above_that_mixture_meV_per_atom": -30}, "measured": ["Measured at an unlisted temperature, in space group P-1: a = 5.566 Å, b = 5.567 Å, c = 5.582 Å, α = 119.89°, β = 119.90° and γ = 90.00° (Bernuy-Lopez et al., Chemistry of Materials, 2007; COD 4001302). The relaxed volume is 0.3% larger. The relaxed crystal is more symmetric than the measured one: its cell's shape differs by strains of up to 0.4%, and its atoms are displaced by up to 0.23 Å.", "The measured optical gap is 2.7 eV, at room temperature, from the onset of optical absorption, for the crystal whose published structure has space group P-1 (quoted by Berger and Neaton, Physical Review B, 2012).", "Measured on Sr2MgMoO6 (I4/m): band gap 2.7 eV (powder, diffuse reflectance).", "Measured on Sr2MgMoO6 (P-1): volume 12.27 Å³/atom (diffraction).", "Measured on Sr2MgMoO6 (P-1): volume 12.29 Å³/atom (diffraction)."], "notes_on_the_results": {"notes": ["Through its 12 O, Sr shares faces with 6 Sr, 4 Mg and 4 Mo, and corners with 12 Sr. Through its 6 O, Mg shares faces with 8 Sr, and corners with 6 Mo. Through its 6 O, Mo shares faces with 8 Sr, and corners with 6 Mg.", "The crystal lies 5 meV per atom above another structure of this formula, in space group I4/m. That structure has a formation energy of −2.898 eV per atom and 12.3 Å³ per atom, and is listed with 10 atoms in its primitive cell. On its own mesh of k-points, that structure's gap is 2.6 eV in r²SCAN.", "No moments survive from a start with parallel spins.", "The band gap is indirect, from Γ to X. The least direct gap lies at X."]}, "run_times": {"relaxation_and_ground_state": ["The learned potential PET-MAD, first guess at the structure, which DFT may not use (10 atoms): 14 s on 4 vCPUs (AMD EPYC).", "r²SCAN single point, 2 runs (10 atoms): 6 s (7×7×7 k-mesh) and 7 s (4×4×4 k-mesh, spin-polarised) on 4 vCPUs (AMD EPYC).", "r²SCAN relaxation (10 atoms, 4×4×4 k-mesh, 4 steps): 8 s on 4 vCPUs (Intel Xeon).", "r²SCAN single point with band energies, 2 runs (10 atoms, 4×4×4 k-mesh): 6 s (bands at 6 k-points) and 8 s (bands at 33 k-points) on 4 vCPUs.", "Together these used 3.3 vCPU-minutes."]}}